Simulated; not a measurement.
{"material": "amorphous SiO₂/largely crystalline HfO₂ with an oxide layer of Po", "family": "dipole layers between amorphous silica and largely crystalline hafnia", "design": {"dopant": "Po", "codopant": null, "share": 50}, "added_cations_1e14_per_cm2": {"Po": 7.26}, "method": "Learned potentials made this structure. NEP89 quenched the two films, and PET-MAD relaxed them, and then, with every mass set to 25 u, melted the middle of the stack at 5000 K, held it at 3200 K for 4.5 ps, cooled it to 1400 K in 9 ps and then to 100 K, and relaxed it. r²SCAN at 500 eV (PAW, Γ point, dipole correction) then relaxed it for up to 12 steps, towards 0.12 eV/Å. Atoms tagged 0 stayed where the potentials put them, and those tagged 2 moved as one body. The undoped stacks' and crystalline oxides' values were calculated beforehand in the DFT code, with the same PAW files. A threshold shift is the vacuum step of a blank, which is the same stack with a layer of HfO₂, less this stack's.", "check_against_measurements": "This method missed its check: for six elements, differences between mean shifts were 0.32 V off, where 0.25 was allowed and predicting no change gives 0.44. That supports a large change's direction, and not its size. The other quantities are unchecked. No measured shift was compared for Po.", "limits": "There is no silicon channel, gate metal or fixed charge, and the layer was put at the interface by hand. The potentials have no explicit long-range electrostatics. PET-MAD's energies favour large dipoles more than r²SCAN's do, so it probably exaggerates differences between layers. The slab's free faces can set its gap. The melt's height is fixed by an assumed volume for each oxide, which the added thickness mostly repeats.", "note": "This is one small glass. Its step scatters from glass to glass by 0.6 to 1.2 V, depending on the layer, so only the mean of many is a prediction. A state's shares are as the DFT code divides it among the atoms, and another division would give other shares.", "zero_of_the_shifts": "The blank only adds HfO₂ to HfO₂, which should shift nothing, yet its vacuum step lies 0.26 ± 0.05 V from that of the stack with no layer, for an unknown cause. So the zero of these shifts is unsure by about that much, and those from the blank were mostly more negative than the measured ones.", "threshold_shift_of_all_cells_V": {"mean": -0.785, "standard_error": 0.059, "cells": 126, "mean_from_the_stack_with_no_layer": -0.517}, "r2SCAN": {"vacuum_step_hafnia_less_silica_eV": -1.772, "slab_gap_eV": 2.634, "highest_filled_state_shares": {"O": 0.93, "Si": 0.01, "Hf": 0.02, "Po": 0.05}, "lowest_empty_state_shares": {"O": 0.46, "Si": 0.0, "Hf": 0.05, "Po": 0.48}, "threshold_shift_V": 0.477, "largest_force_left_eV_per_angstrom": 1.194, "dopants": {"Po": {"effective_coordination_number": 3.72, "oxygen_bond_angstrom": 2.093, "share_of_its_oxygens_on_Si": 0.37, "share_of_its_oxygens_on_Hf": 0.48}}, "Si_O_Si_bridges": 43, "oxygens_on_one_Si": 10, "O_O_bonds": 0}, "structure_from_the_learned_potentials": {"cell_angstrom": [10.5, 10.5, 30.0], "elements": "O O Si O O O O Si O O O Si O O O Si O Si Si O O O O O O O Si O Si Si O O O Si O O Si O Si O Si O O O O Si O O Si O Si O O O O Si O O Si O O Si Si O O Si Si O Si Si O O O O Hf O O O O O O O O O Hf Hf O Hf Hf O O Hf O Hf O O O Hf O Hf Hf O O O O O O Hf Hf O O O Hf Hf O O Hf O Hf O O Hf O O O Hf O O O O Hf Hf O Hf O O O Hf O O O O Hf Hf O Po O O O Po O Po O O O O O Po O O O O Po O Po Po O Po", "tags": "100010011000011001001011001001101010111110011001111100111000010011110011221211122212221211122112112121212221221112121211222212211112221121112121111111111111111111111111", "positions_angstrom": [[6.384, 9.007, 10.155], [10.329, 9.98, 5.698], [3.38, 1.358, 6.401], [6.757, 5.049, 8.594], [0.978, 9.493, 10.006], [6.169, 8.656, 5.897], [4.841, 9.188, 8.08], [2.377, 9.067, 10.705], [4.832, 5.973, 10.294], [3.032, 5.545, 5.472], [8.821, 7.913, 5.773], [7.364, 7.682, 6.441], [7.902, 3.769, 6.626], [8.264, 7.098, 10.499], [3.466, 1.927, 10.709], [0.332, 0.782, 6.516], [10.494, 8.426, 7.806], [4.328, 2.04, 9.345], [10.331, 9.633, 8.895], [9.469, 2.91, 8.622], [9.164, 4.557, 10.731], [4.723, 3.605, 9.222], [2.686, 7.521, 10.351], [5.556, 0.946, 9.452], [10.488, 4.592, 6.917], [1.016, 7.548, 5.507], [10.195, 3.526, 9.967], [3.54, 8.05, 6.135], [9.413, 3.357, 7.061], [3.693, 6.618, 11.247], [0.76, 4.478, 13.144], [0.295, 0.471, 8.119], [0.216, 2.348, 10.908], [10.304, 8.426, 6.176], [2.684, 5.573, 11.979], [1.853, 0.997, 6.08], [1.249, 5.948, 12.66], [4.371, 7.535, 12.401], [3.746, 1.736, 12.294], [7.01, 1.856, 12.425], [0.096, 3.503, 14.213], [9.912, 2.078, 6.194], [6.963, 6.157, 6.137], [6.44, 4.108, 11.159], [0.88, 4.529, 9.384], [3.625, 4.202, 6.238], [1.872, 6.428, 7.638], [2.091, 9.477, 12.227], [7.746, 8.321, 9.563], [3.728, 9.82, 10.233], [5.731, 4.702, 9.83], [7.751, 6.019, 15.56], [3.558, 1.579, 8.008], [3.666, 2.724, 5.549], [4.64, 3.019, 12.817], [5.152, 9.861, 9.501], [3.097, 3.849, 17.374], [4.324, 0.111, 5.934], [2.386, 6.914, 6.154], [5.187, 4.408, 6.606], [7.48, 7.823, 8.04], [9.102, 6.026, 11.402], [4.714, 9.126, 6.478], [2.556, 3.998, 7.462], [0.129, 6.538, 11.623], [7.987, 5.127, 14.211], [6.248, 3.266, 12.544], [2.281, 1.84, 13.012], [6.7, 4.818, 6.983], [1.29, 4.928, 7.874], [4.098, 0.185, 18.524], [8.864, 9.521, 9.552], [6.456, 5.778, 24.463], [1.206, 8.532, 22.703], [4.85, 6.356, 20.341], [1.198, 5.804, 22.511], [6.248, 9.614, 17.115], [9.816, 7.244, 20.291], [5.091, 2.485, 19.834], [4.71, 8.534, 22.691], [4.709, 0.558, 22.506], [6.457, 0.528, 24.459], [5.993, 2.479, 17.339], [2.954, 5.779, 24.457], [9.959, 9.652, 23.0], [8.204, 1.814, 24.096], [1.005, 10.309, 14.508], [8.205, 7.063, 24.093], [1.133, 6.181, 20.224], [0.475, 5.036, 18.617], [2.672, 4.66, 20.718], [4.706, 1.816, 24.09], [4.705, 3.282, 22.7], [3.254, 3.383, 19.358], [8.467, 10.057, 18.826], [9.956, 8.216, 24.528], [1.382, 2.407, 18.93], [5.24, 0.77, 16.74], [6.454, 8.219, 24.515], [4.619, 0.626, 20.405], [4.706, 7.068, 24.084], [1.152, 3.309, 15.47], [6.454, 2.969, 24.524], [6.285, 1.092, 15.018], [1.202, 3.279, 22.7], [9.953, 5.774, 24.463], [8.212, 8.528, 22.703], [9.991, 8.841, 18.9], [9.951, 4.398, 22.993], [9.953, 2.967, 24.521], [6.621, 4.641, 20.827], [9.893, 4.658, 20.879], [8.158, 6.063, 20.497], [2.953, 4.4, 22.993], [10.074, 9.857, 20.835], [2.959, 8.218, 24.514], [3.004, 8.725, 18.865], [9.959, 0.526, 24.472], [9.935, 3.286, 19.268], [2.945, 9.833, 20.763], [2.954, 2.968, 24.52], [2.959, 9.651, 22.989], [8.212, 0.553, 22.515], [4.707, 5.803, 22.508], [5.32, 8.96, 14.708], [1.204, 1.815, 24.092], [2.96, 0.527, 24.457], [4.07, 6.61, 15.143], [10.082, 1.878, 20.686], [6.449, 10.354, 20.836], [6.45, 3.597, 18.886], [6.456, 4.4, 22.994], [8.202, 3.275, 22.7], [1.203, 7.065, 24.092], [2.962, 1.898, 20.797], [8.243, 4.905, 18.53], [8.203, 5.803, 22.511], [1.292, 0.849, 20.452], [9.259, 4.237, 14.775], [8.905, 9.87, 13.633], [1.202, 0.556, 22.511], [1.155, 10.269, 18.681], [6.463, 9.651, 22.989], [8.317, 0.634, 20.393], [2.96, 7.181, 20.43], [6.494, 0.028, 13.393], [8.431, 5.974, 12.899], [1.266, 7.672, 18.686], [4.825, 4.905, 18.965], [3.386, 8.225, 14.118], [4.747, 7.722, 18.798], [5.386, 7.837, 16.639], [10.121, 9.82, 16.739], [10.099, 2.078, 13.717], [4.538, 0.393, 12.721], [8.971, 7.513, 17.644], [6.636, 7.246, 20.539], [0.575, 0.798, 12.434], [3.498, 1.549, 15.873], [7.972, 2.454, 19.552], [3.511, 8.719, 16.8], [9.738, 2.216, 17.456], [9.428, 5.718, 16.989], [1.382, 6.999, 13.882], [10.118, 8.897, 14.849], [0.813, 1.091, 16.939], [6.75, 4.187, 13.792], [3.25, 3.504, 15.459]]}, "structure_after_r2SCAN": {"cell_angstrom": [10.5, 10.5, 30.0], "elements": "O O Si O O O O Si O O O Si O O O Si O Si Si O O O O O O O Si O Si Si O O O Si O O Si O Si O Si O O O O Si O O Si O Si O O O O Si O O Si O O Si Si O O Si Si O Si Si O O O O Hf O O O O O O O O O Hf Hf O Hf Hf O O Hf O Hf O O O Hf O Hf Hf O O O O O O Hf Hf O O O Hf Hf O O Hf O Hf O O Hf O O O Hf O O O O Hf Hf O Hf O O O Hf O O O O Hf Hf O Po O O O Po O Po O O O O O Po O O O O Po O Po Po O Po", "tags": "100010011000011001001011001001101010111110011001111100111000010011110011221211122212221211122112112121212221221112121211222212211112221121112121111111111111111111111111", "positions_angstrom": [[6.369, 9.047, 10.163], [10.329, 9.98, 5.698], [3.38, 1.358, 6.401], [6.757, 5.049, 8.594], [0.938, 9.534, 10.048], [6.169, 8.656, 5.897], [4.841, 9.188, 8.08], [2.352, 9.139, 10.725], [4.784, 6.031, 10.156], [3.032, 5.545, 5.472], [8.821, 7.913, 5.773], [7.364, 7.682, 6.441], [7.902, 3.769, 6.626], [8.226, 7.151, 10.475], [3.402, 1.999, 10.68], [0.332, 0.782, 6.516], [10.494, 8.426, 7.806], [4.306, 2.056, 9.337], [10.331, 9.633, 8.895], [9.469, 2.91, 8.622], [9.145, 4.615, 10.691], [4.723, 3.605, 9.222], [2.631, 7.583, 10.393], [5.538, 0.973, 9.479], [10.488, 4.592, 6.917], [1.016, 7.548, 5.507], [10.174, 3.546, 9.967], [3.54, 8.05, 6.135], [9.413, 3.357, 7.061], [3.654, 6.593, 11.159], [0.617, 4.509, 12.928], [0.295, 0.471, 8.119], [0.138, 2.381, 10.969], [10.304, 8.426, 6.176], [2.649, 5.473, 11.775], [1.853, 0.997, 6.08], [1.248, 5.938, 12.478], [4.335, 7.399, 12.398], [3.776, 1.894, 12.25], [7.074, 2.059, 12.486], [0.15, 3.764, 14.251], [9.912, 2.078, 6.194], [6.963, 6.157, 6.137], [6.438, 4.275, 11.164], [0.881, 4.526, 9.387], [3.625, 4.202, 6.238], [1.872, 6.428, 7.638], [2.11, 9.582, 12.248], [7.723, 8.367, 9.538], [3.706, 9.851, 10.21], [5.708, 4.742, 9.798], [7.85, 6.325, 15.49], [3.558, 1.579, 8.008], [3.666, 2.724, 5.549], [4.662, 3.172, 12.762], [5.135, 9.885, 9.49], [3.084, 4.7, 17.357], [4.324, 0.111, 5.934], [2.386, 6.914, 6.154], [5.187, 4.408, 6.606], [7.48, 7.823, 8.04], [9.099, 6.092, 11.339], [4.714, 9.126, 6.478], [2.556, 3.998, 7.462], [0.126, 6.625, 11.514], [8.002, 5.336, 14.195], [6.269, 3.458, 12.561], [2.368, 1.97, 13.058], [6.7, 4.818, 6.983], [1.29, 4.928, 7.874], [4.229, 0.604, 18.464], [8.847, 9.557, 9.526], [6.584, 6.329, 24.38], [1.334, 9.083, 22.619], [4.991, 6.879, 20.283], [1.326, 6.355, 22.428], [6.281, 10.168, 16.903], [9.9, 7.769, 20.163], [5.184, 2.962, 19.587], [4.838, 9.085, 22.607], [4.837, 1.11, 22.422], [6.585, 1.079, 24.375], [6.132, 3.13, 17.143], [3.082, 6.33, 24.373], [10.087, 10.203, 22.916], [8.332, 2.366, 24.012], [1.111, 10.361, 14.484], [8.333, 7.615, 24.009], [1.23, 6.705, 20.127], [0.533, 5.567, 18.493], [2.774, 5.182, 20.608], [4.834, 2.368, 24.006], [4.833, 3.833, 22.617], [3.356, 3.948, 19.222], [8.516, 10.503, 18.776], [10.084, 8.768, 24.444], [1.504, 2.919, 18.801], [5.244, 1.424, 16.733], [6.582, 8.77, 24.431], [4.726, 1.168, 20.332], [4.834, 7.62, 24.001], [1.246, 4.021, 15.44], [6.582, 3.52, 24.44], [5.936, 1.432, 14.876], [1.33, 3.831, 22.616], [10.081, 6.326, 24.38], [8.34, 9.08, 22.619], [10.112, 9.378, 18.791], [10.079, 4.95, 22.909], [10.081, 3.518, 24.437], [6.734, 5.162, 20.738], [10.031, 5.192, 20.785], [8.275, 6.575, 20.415], [3.081, 4.951, 22.909], [10.216, 10.39, 20.724], [3.087, 8.769, 24.43], [3.132, 9.207, 18.814], [10.087, 1.077, 24.388], [10.033, 3.793, 19.188], [3.06, 10.37, 20.688], [3.082, 3.519, 24.436], [3.087, 10.202, 22.905], [8.34, 1.104, 22.431], [4.835, 6.355, 22.424], [5.344, 8.964, 14.544], [1.332, 2.366, 24.008], [3.088, 1.078, 24.373], [3.919, 6.525, 15.205], [10.211, 2.403, 20.592], [6.564, 10.898, 20.761], [6.576, 4.137, 18.769], [6.584, 4.951, 22.911], [8.33, 3.826, 22.616], [1.331, 7.617, 24.008], [3.09, 2.448, 20.687], [8.339, 5.429, 18.448], [8.331, 6.354, 22.427], [1.424, 1.381, 20.366], [9.253, 4.419, 14.745], [8.811, 10.245, 13.837], [1.33, 1.108, 22.427], [1.296, 10.804, 18.574], [6.591, 10.202, 22.906], [8.431, 1.14, 20.31], [3.074, 7.694, 20.356], [6.452, 0.262, 13.398], [8.452, 6.107, 12.845], [1.376, 8.186, 18.613], [4.977, 5.448, 18.888], [3.34, 8.122, 14.066], [4.913, 8.285, 18.784], [5.459, 8.376, 16.621], [10.168, 10.354, 16.737], [10.413, 2.201, 14.096], [4.588, 0.527, 12.551], [9.232, 7.964, 17.431], [6.777, 7.775, 20.478], [0.706, 0.947, 12.57], [3.461, 2.233, 16.211], [8.074, 2.951, 19.458], [3.576, 9.018, 16.726], [9.847, 2.792, 17.363], [9.567, 6.107, 16.902], [1.538, 6.909, 13.741], [10.04, 9.27, 15.007], [0.919, 1.662, 16.843], [6.727, 4.413, 13.811], [3.348, 4.288, 15.494]]}, "run_times": ["melt and quench of 2 cells with the learned potential PET-MAD, 64 runs (168 atoms): 2,073 to 5,626 s each on 4 vCPUs (AMD EPYC, Intel Xeon).", "r²SCAN relaxation, 128 runs (168 atoms): 518 to 2,267 s each on 16 vCPUs (AMD EPYC, Intel Xeon).", "HSE06 single point, 4 runs (168 atoms): 678 to 897 s each on 16 vCPUs (AMD EPYC)."]}